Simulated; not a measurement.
{"formula": "Cu3VTe4", "space_group": "P-43m", "property": "relaxed structure and formation energy", "method": {"name": "r²SCAN+rVV10", "program": "dft", "known_error": "On compounds with a large volume per atom in our tests, it missed measured formation enthalpies by 0.06 eV per atom and volumes by 1.7% on average. Its competing phases and elements may have used any of our builds. Put on one zero, their energies agreed within 0.13 meV per atom in nine of ten, but about one magnetic run in fifty ended in another state."}, "notes": ["A learned potential took the relaxation's first steps, and DFT finished it. No distortion of lower symmetry was looked for, except any that an order of spins or orbitals brings, so the crystal may be unstable against one.", "The values with spin–orbit coupling rest on a further run, with no atom moved. All the others leave it out.", "The hull is built from a list of measured and predicted phases of these elements, in the same method. Most of those were relaxed by a learned potential and then loosely by DFT, which in a few left the potential's cell as it was.", "In our tests the cohesive energies of 22 transition metals missed by 0.4 eV per atom on average, and a compound carries its elements' errors in proportion.", "The formation energy is relative to fcc Cu, bcc V and trigonal Te.", "Our list of phases has no other structure of this formula, so none was compared.", "r²SCAN+rVV10 puts Cu's and Ag's filled d levels too high, so such a compound's gap is typically 0.6 to 1.1 eV too narrow, and can close."], "structure": {"cell": {"a": 5.846}, "sites": [["Cu", "3c", 0, 0.5, 0.5], ["V", "1b", 0.5, 0.5, 0.5], ["Te", "4e", 0.2467, 0.2467, 0.2467]], "relaxed_in": "r²SCAN+rVV10", "before_relaxation": {"source": "a calculated one from the Materials Project", "space_group": "P-43m", "cell": {"a": 5.895}, "sites": [["Cu", "3c", 0, 0.5, 0.5], ["V", "1b", 0.5, 0.5, 0.5], ["Te", "4e", 0.249, 0.249, 0.249]]}}, "values": {"formation_energy_eV_per_atom": -0.277, "energy_above_hull_meV_per_atom": 0, "cohesive_energy_eV_per_atom": 3.69, "band_gap_eV": 0.73, "gap_is_direct": false, "least_direct_gap_eV": 1.0, "density_g_per_cm3": 6.25, "volume_Å3_per_atom": 24.97, "magnetic_order": "none", "formation_energy_with_spin_orbit_eV_per_atom": -0.269, "band_gap_with_spin_orbit_eV": 0.64, "least_direct_gap_with_spin_orbit_eV": 0.99, "dimensions_of_bonding": 3, "is_polar": false, "nearest_neighbours_Å": {"Cu–Te": 2.54, "V–Te": 2.56}, "neighbours": {"Cu": "4 Te at 2.54 Å and 2 V at 2.92 Å [CuTe₄ tetrahedron]", "V": "4 Te at 2.56 Å and 6 Cu at 2.92 Å [VTe₄ tetrahedron]", "Te": "3 Cu at 2.54 Å and 1 V at 2.56 Å"}, "lowest_mixture_of_other_formulas": [{"formula": "VTe2", "space_group": "Pa-3", "share_of_atoms": 0.375, "formation_energy_eV_per_atom": -0.547, "structure_is_by_analogy": true}, {"formula": "Cu7Te4", "space_group": "P-3m1", "share_of_atoms": 0.344, "formation_energy_eV_per_atom": -0.071, "structure_is_from": "OQMD"}, {"formula": "Cu5Te4", "space_group": "Pmm2", "share_of_atoms": 0.281, "formation_energy_eV_per_atom": -0.076, "structure_is_from": "our own calculations"}], "energy_above_that_mixture_meV_per_atom": -26}, "notes_on_the_results": {"notes": ["Through its 4 Te, Cu shares edges with 2 V, and corners with 8 Cu (Cu–Te–Cu 109°). Through its 4 Te, V shares edges with 6 Cu.", "The relaxed crystal is itself among the listed phases, one from the Materials Project, and the Materials Project or the COD lists a sample in its space group.", "No lower state came from starting with parallel spins.", "The band gap is indirect, from R to X. The least direct gap lies at M."]}, "run_times": {"relaxation_and_ground_state": ["r²SCAN+rVV10 single point, 5 runs (8 atoms): from 4 s (54 k-points, light settings) to 10 s (54 k-points, spin-polarised) on 4 vCPUs (AMD EPYC), summing to 33 s.", "r²SCAN+rVV10 relaxation (8 atoms, 5×5×5 k-mesh, 5 steps): 9 s on 4 vCPUs (AMD EPYC).", "r²SCAN+rVV10 single point with band energies, 2 runs (8 atoms, 108 k-points): 10 s (bands at 44 k-points) and 12 s (bands at 51 k-points) on 4 vCPUs (AMD EPYC).", "r²SCAN+rVV10+SOC single point with band energies (8 atoms, 54 k-points, bands at 8 k-points): 15 s on 4 vCPUs (AMD EPYC).", "Together these used 5.3 vCPU-minutes."]}}